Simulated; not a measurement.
{"fragment": "OCHCH2CO", "formula": "C3H3O2", "face": "Ir(100)", "about": "Part of a network of reactions for the thermal atomic layer deposition of Ir on itself. The slab was cut from the crystal at rev-vdW-DF2's lattice (a = 3.859 Å), and is 7.7 Å thick, with its lowest 60% of atoms held. In rev-vdW-DF2 its surface energy is 22% above that of the lowest face that was tried, (111). In rev-vdW-DF2's tests of this slab with Cl, CO and an adatom, a finer k-mesh than the energies' moved an energy of adsorption by up to 0.009 eV (0.5%), a wider cell (where the site was the same) by 0.02 eV (0.9%), and more held layers by 0.06 eV (3.3%), where the percentages are of those energies' mean size. This face is as it was cut. A real clean Ir(100) takes on a denser, nearly hexagonal top layer, which many adsorbates undo, and which wasn't calculated.", "method": "Plane-wave PAW DFT. rev-vdW-DF2 made the structures and vibrations, from starts that learned potentials proposed, and r²SCAN+rVV10, optB88-vdW and RPBE are single points on those structures. optB88-vdW is close kin to rev-vdW-DF2, so their agreement shows little, and RPBE has no dispersion, so it binds large fragments too weakly. A star marks what is adsorbed. Each fragment is alone in its cell on a clean face, where a film that grows is crowded and rough. Energies are electronic, with no zero-point energy unless they say so. The slab is Ir80, with its lowest 48 atoms held, in a cell of 1.19 nm² by 25 Å, with a dipole correction. Its k-mesh is 2×2 shifted for structures and 3×3 shifted for energies, which are extrapolated from a Gaussian smearing of 0.2 eV. Each energy had a search for lower electronic states. rev-vdW-DF2's also tested for a magnet, and the other methods have spin only where it found one. Free molecules and solids were relaxed in rev-vdW-DF2 too, in cells and meshes of their own, and each method has one cutoff for them and the slab. Atoms count as bonded within 1.22 times the sum of their covalent radii plus 0.1 Å, and hollows of different stacking aren't told apart. Wavenumbers are with the slab held still, so by the reduced mass the stretch of a bond to one of its atoms is too low, by up to about half where that atom is much the lighter.", "search": "The learned potential PET-MAD relaxed 112 starts, which were made by docking it at random sites. It then tried 96 changes to the lowest. Another learned potential relaxed 144 more starts. DFT relaxed 5 of the proposed structures.", "known_errors": ["Against 9 binding energies of H, O and small molecules on Ru, Rh and Ir, derived from measurements, the mean absolute error was 0.33 eV (29% of the mean size) in rev-vdW-DF2, 0.49 (43%) in r²SCAN+rVV10, 0.33 (29%) in optB88-vdW and 0.29 (25%) in RPBE. In rev-vdW-DF2, all of them were too strong. RPBE's error is mostly that of NH₃ and two alkanes, which it binds too weakly or not at all. In rev-vdW-DF2, 7 differences between them of over 0.2 eV (0.61 on average) were 25% off, and 100% had the right sign. So rev-vdW-DF2 missed our pass mark (0.2 eV and 25%, with differences under 50% off and 85% right in sign). Trends between faces are barely tested. No measured case had a halogen, a precursor or a large ligand, or was on Mo or a compound.", "A random 75 early fragments were searched again, about three times as hard and from another seed. In rev-vdW-DF2 that found a state over 0.1 eV lower (3% of a mean formation energy) in 6 of them, by at most 0.8 eV. The larger ones among them had had about 50 to 65 starts on PET-MAD, where later ones have 112."], "first_starts_that_became_something_else_on_PET-MAD": {"OCHCHCO* + H*": 4, "OCCH2CO* + H*": 3, "CH2CHO* + CO*": 1, "CH2CO* + CO* + H*": 1}, "formation_energy_eV": {"reaction": "2 H2O(g) + 3 CH4(g) → OCHCH2CO* + 6.5 H2(g)", "rev-vdW-DF2": 2.97, "r²SCAN+rVV10": 3.25, "optB88-vdW": 2.9, "RPBE": 4.65, "range": "1.75 eV, 51% of their mean size (0.35 eV without RPBE)", "signs": "agree"}, "in_rev-vdW-DF2": {"bonded": "O to 1 Ir (×2); C to 1 Ir (×2)", "bonds_to_the_slab_Å": {"O1–Ir(s)": [2.17], "C2–Ir(s)": [1.98], "C6–Ir(s)": [2.14], "O8–Ir(s)": [2.0]}, "own_bonds_Å": {"O1–C2": 1.27, "C2–C3": 1.51, "C3–H4": 1.1, "C3–H5": 1.1, "C3–C6": 1.55, "C6–H7": 1.11, "C6–O8": 1.38}, "bader_charge_e": -0.65, "bader_charges_e": {"O1": -1.03, "C2": 0.66, "C3": 0.03, "H4": 0.07, "H5": 0.05, "C6": 0.45, "H7": 0.06, "O8": -0.93}, "work_function_eV": {"clean": 5.81, "with_it": 5.37}, "d_band_centre_of_the_bonded_atoms_when_clean_eV": -2.02, "largest_move_of_a_slab_atom_Å": 0.1, "wavenumbers_cm-1": "102 129 157 202 310 365 376 437 544 561 588 819 879 929 986 1094 1144 1218 1236 1384 1395 2877 2947 3005", "poses_and_their_eV_above_it_on_the_structures_mesh": [["O to 1 Ir (×2); C to 1 Ir (×2)", 0.0], ["O to 1 Ir; C to 1 Ir (×2); O to 2 Ir", 0.06], ["O to 2 Ir; C to 2 Ir; C to 1 Ir; O to 1 Ir", 0.07], ["C to 1 Ir (×2); O to 1 Ir", 0.09]], "structure_Å": "O1 0.00 0.00 2.04; C2 -0.18 1.23 1.81; C3 -0.95 2.08 2.80; H4 -0.32 2.91 3.16; H5 -1.26 1.45 3.65; C6 -2.18 2.67 2.06; H7 -3.13 2.34 2.51; O8 -2.13 4.05 1.98; Ir(s) 0.40 -0.85 0.09; Ir(s) 0.39 1.93 0.05; Ir(s) -2.36 1.93 0.06; Ir(s) -2.35 4.66 0.09"}, "run_times": ["a search for a fragment's poses with the learned potential PET-MAD (88 atoms): 959 s on 16 vCPUs (Intel Xeon).", "relaxations with a learned potential, and not DFT (88 atoms): 30 s on one shared H100.", "rev-vdW-DF2 relaxation of a slab, 6 runs (80 to 88 atoms): 58 to 137 s each on 16 vCPUs (AMD EPYC, Intel Xeon).", "rev-vdW-DF2 single point on a slab, with a search for lower electronic states, 4 runs (80 to 88 atoms): 29 to 1,634 s each on 16 vCPUs (AMD EPYC, Intel Xeon).", "r²SCAN+rVV10 single point on a slab, with a search for lower electronic states, 2 runs (80 to 88 atoms): 193 to 414 s each on 16 vCPUs (AMD EPYC, Intel Xeon).", "optB88-vdW single point on a slab, with a search for lower electronic states, 2 runs (80 to 88 atoms): 49 to 98 s each on 16 vCPUs (AMD EPYC).", "RPBE single point on a slab, with a search for lower electronic states, 2 runs (80 to 88 atoms): 56 to 70 s each on 16 vCPUs (AMD EPYC).", "rev-vdW-DF2 force constants of an adsorbate by finite differences in the DFT code, 2 runs (88 atoms): 859 to 2,188 s each on 16 vCPUs (Intel Xeon)."]}